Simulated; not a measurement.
{"material": "amorphous SiO₂/largely crystalline HfO₂ with an oxide layer of 75% Al and 25% Ti", "family": "dipole layers between amorphous silica and largely crystalline hafnia", "design": {"dopant": "Al", "codopant": "Ti", "share": 25}, "added_cations_1e14_per_cm2": {"Al": 5.44, "Ti": 1.81}, "method": "Learned potentials made this structure. NEP89 quenched the two films, and PET-MAD relaxed them, and then, with every mass set to 25 u, melted the middle of the stack at 5000 K, held it at 3200 K for 4.5 ps, cooled it to 1400 K in 9 ps and then to 100 K, and relaxed it. r²SCAN at 500 eV (PAW, Γ point, dipole correction) then relaxed it for up to 12 steps, towards 0.12 eV/Å. Atoms tagged 0 stayed where the potentials put them, and those tagged 2 moved as one body. The undoped stacks' and crystalline oxides' values were calculated beforehand in the DFT code, with the same PAW files. A threshold shift is the vacuum step of a blank, which is the same stack with a layer of HfO₂, less this stack's.", "check_against_measurements": "This method missed its check: for six elements, differences between mean shifts were 0.32 V off, where 0.25 was allowed and predicting no change gives 0.44. That supports a large change's direction, and not its size. The other quantities are unchecked. Measured with Al alone, in other stacks: +40 mV for each 10¹⁴/cm² (Suarez-Segovia et al., IEEE Electron Device Letters), and +0.12 V for 0.56 nm of its oxide (Zheng et al., IEEE Transactions on Electron Devices, 2022). Measured with Ti alone, in other stacks: about +0.25 V for 1 nm of its oxide (Maeng et al., Applied Physics Letters 96, 082905, 2010).", "limits": "There is no silicon channel, gate metal or fixed charge, and the layer was put at the interface by hand. The potentials have no explicit long-range electrostatics. PET-MAD's energies favour large dipoles more than r²SCAN's do, so it probably exaggerates differences between layers. The slab's free faces can set its gap. The melt's height is fixed by an assumed volume for each oxide, which the added thickness mostly repeats.", "note": "This is one small glass. Its step scatters from glass to glass by 0.6 to 1.2 V, depending on the layer, so only the mean of many is a prediction. A state's shares are as the DFT code divides it among the atoms, and another division would give other shares.", "zero_of_the_shifts": "The blank only adds HfO₂ to HfO₂, which should shift nothing, yet its vacuum step lies 0.26 ± 0.05 V from that of the stack with no layer, for an unknown cause. So the zero of these shifts is unsure by about that much, and those from the blank were mostly more negative than the measured ones.", "threshold_shift_of_all_cells_V": {"mean": 0.167, "standard_error": 0.069, "cells": 128, "mean_from_the_stack_with_no_layer": 0.431}, "r2SCAN": {"vacuum_step_hafnia_less_silica_eV": -1.542, "slab_gap_eV": 3.502, "highest_filled_state_shares": {"O": 0.95, "Si": 0.0, "Hf": 0.04, "Al": 0.01, "Ti": 0.0}, "lowest_empty_state_shares": {"O": 0.22, "Si": 0.02, "Hf": 0.01, "Al": 0.0, "Ti": 0.76}, "threshold_shift_V": -0.138, "largest_force_left_eV_per_angstrom": 0.108, "dopants": {"Al": {"effective_coordination_number": 4.33, "oxygen_bond_angstrom": 1.798, "share_of_its_oxygens_on_Si": 0.26, "share_of_its_oxygens_on_Hf": 0.74}, "Ti": {"effective_coordination_number": 3.93, "oxygen_bond_angstrom": 1.84, "share_of_its_oxygens_on_Si": 0.62, "share_of_its_oxygens_on_Hf": 0.25}}, "Si_O_Si_bridges": 42, "oxygens_on_one_Si": 12, "O_O_bonds": 0}, "structure_from_the_learned_potentials": {"cell_angstrom": [10.5, 10.5, 29.0], "elements": "O O Si O O Si O Si Si O O O Si O O O O O O O O O O Si O O O O O Si Si O Si Si O O O O Si O O O O Si Si O Si Si Si O O Si Si O Si O O O Si O O O Si O Si O O Si O O O Si O O Hf O O O Hf O Hf O O O O O O Hf O O Hf O O O O O Hf O Hf O Hf O Hf O Hf Hf O Hf Hf Hf O Hf O O Hf O O Hf O Hf O Hf O O O O O O O O Hf Hf O Hf O O O O Hf O Hf O O O O Al O O O O Ti O O Al O Al Al O O Al Al Ti O O O", "tags": "101110010000011110111100011001100101111000100010100000101101001000011010121221211211122112111121122211222212222121212122112212211112111222211212111111111111111111111", "positions_angstrom": [[7.004, 7.437, 11.581], [4.267, 9.809, 8.944], [3.554, 0.251, 12.067], [1.302, 2.624, 14.388], [2.939, 1.012, 13.364], [1.011, 0.326, 6.896], [6.202, 9.382, 7.023], [8.299, 0.511, 12.334], [4.406, 6.244, 7.365], [1.91, 1.123, 5.795], [3.037, 5.492, 7.756], [6.726, 3.792, 5.335], [10.164, 8.204, 6.784], [0.845, 6.094, 10.302], [9.565, 0.123, 13.375], [0.905, 8.517, 12.508], [8.215, 2.052, 11.784], [7.624, 4.59, 7.754], [2.206, 8.529, 10.158], [5.017, 10.033, 14.854], [5.102, 0.626, 12.076], [2.749, 0.541, 10.666], [8.337, 10.475, 8.014], [10.288, 6.881, 9.325], [7.386, 8.302, 9.062], [1.647, 3.828, 9.41], [8.136, 9.844, 11.215], [5.408, 3.419, 7.617], [9.9, 5.67, 8.319], [2.307, 8.146, 11.757], [7.454, 7.036, 13.101], [10.489, 1.35, 7.602], [3.357, 1.663, 6.322], [0.745, 4.48, 10.589], [8.288, 2.269, 6.682], [9.634, 4.078, 10.693], [1.459, 3.947, 11.956], [2.003, 5.197, 14.242], [7.942, 8.309, 10.59], [9.252, 4.658, 5.832], [2.946, 2.609, 7.603], [0.332, 9.541, 6.17], [3.431, 9.15, 12.342], [2.288, 4.052, 7.931], [7.985, 3.82, 6.363], [8.599, 2.178, 9.318], [8.308, 3.148, 10.528], [4.647, 9.438, 7.402], [2.73, 9.929, 9.473], [0.233, 6.815, 6.149], [1.908, 10.267, 8.121], [6.268, 4.406, 8.607], [8.918, 1.454, 7.92], [4.84, 5.424, 5.999], [1.061, 3.989, 13.529], [10.433, 8.205, 8.398], [2.774, 6.648, 12.121], [6.873, 3.907, 10.089], [7.622, 9.087, 7.677], [9.294, 7.447, 10.471], [4.16, 0.255, 6.549], [5.475, 5.844, 8.574], [2.128, 1.251, 14.747], [4.175, 7.852, 7.155], [10.364, 5.351, 6.787], [8.543, 8.26, 6.624], [1.026, 4.237, 6.93], [3.334, 5.992, 13.51], [4.541, 5.002, 13.235], [4.233, 2.712, 5.405], [7.292, 0.491, 13.676], [5.255, 3.833, 6.021], [7.945, 1.001, 19.353], [6.678, 0.893, 23.604], [6.691, 2.726, 19.419], [6.681, 4.392, 23.614], [1.427, 0.891, 23.605], [0.125, 0.724, 19.96], [2.722, 9.633, 23.236], [1.195, 10.417, 15.02], [4.018, 4.558, 17.69], [9.448, 2.641, 21.845], [8.204, 9.241, 18.299], [7.894, 6.45, 18.899], [8.73, 1.296, 16.35], [9.119, 7.893, 23.657], [6.726, 6.139, 21.652], [0.758, 5.915, 16.147], [2.543, 0.684, 19.207], [6.723, 9.642, 21.647], [9.815, 6.181, 19.415], [0.636, 9.669, 17.694], [0.052, 7.925, 20.055], [4.881, 4.745, 16.001], [6.727, 2.649, 21.651], [8.808, 6.412, 15.587], [8.137, 7.702, 16.869], [1.475, 6.137, 21.652], [2.725, 2.636, 23.238], [6.679, 7.894, 23.606], [4.376, 8.071, 18.169], [2.806, 3.077, 18.49], [7.974, 9.639, 23.231], [4.195, 9.635, 21.845], [0.061, 0.89, 22.131], [7.975, 2.639, 23.235], [2.935, 8.206, 19.459], [7.975, 6.14, 23.238], [2.723, 6.134, 23.24], [0.06, 7.89, 22.132], [3.868, 7.887, 23.663], [9.478, 0.431, 18.138], [3.873, 4.385, 23.664], [5.812, 4.456, 20.054], [5.309, 7.887, 22.135], [5.794, 7.967, 19.929], [4.197, 6.137, 21.852], [6.656, 9.898, 19.534], [1.426, 7.886, 23.608], [0.064, 4.39, 22.135], [2.339, 5.539, 17.206], [1.494, 9.463, 19.58], [9.119, 0.887, 23.656], [9.446, 9.641, 21.839], [7.766, 3.686, 15.43], [3.867, 0.882, 23.658], [1.477, 2.646, 21.651], [10.387, 2.27, 17.915], [0.16, 4.375, 19.929], [5.155, 9.989, 18.123], [3.937, 1.214, 17.894], [5.314, 4.389, 22.139], [3.217, 8.703, 16.659], [1.143, 2.556, 19.415], [10.14, 4.305, 16.188], [4.2, 2.639, 21.851], [1.473, 9.638, 21.649], [9.123, 4.388, 23.658], [5.309, 0.887, 22.133], [6.087, 7.85, 16.701], [5.904, 4.16, 14.487], [1.43, 4.389, 23.613], [5.481, 1.011, 20.043], [9.447, 6.14, 21.849], [5.269, 2.709, 17.93], [8.554, 0.268, 14.957], [10.245, 6.829, 17.647], [3.013, 1.361, 16.124], [6.41, 7.785, 14.063], [3.705, 7.192, 14.523], [5.045, 8.303, 15.118], [8.03, 3.52, 18.272], [10.076, 4.543, 13.589], [1.578, 9.175, 16.224], [4.917, 6.135, 18.489], [8.807, 4.892, 14.707], [6.314, 6.169, 19.717], [5.374, 2.366, 14.372], [8.956, 7.711, 13.262], [8.929, 3.119, 16.81], [5.528, 0.798, 13.758], [10.284, 8.741, 13.883], [7.467, 5.444, 13.485], [0.803, 7.85, 15.267], [8.86, 9.176, 15.592]]}, "structure_after_r2SCAN": {"cell_angstrom": [10.5, 10.5, 29.0], "elements": "O O Si O O Si O Si Si O O O Si O O O O O O O O O O Si O O O O O Si Si O Si Si O O O O Si O O O O Si Si O Si Si Si O O Si Si O Si O O O Si O O O Si O Si O O Si O O O Si O O Hf O O O Hf O Hf O O O O O O Hf O O Hf O O O O O Hf O Hf O Hf O Hf O Hf Hf O Hf Hf Hf O Hf O O Hf O O Hf O Hf O Hf O O O O O O O O Hf Hf O Hf O O O O Hf O Hf O O O O Al O O O O Ti O O Al O Al Al O O Al Al Ti O O O", "tags": "101110010000011110111100011001100101111000100010100000101101001000011010121221211211122112111121122211222212222121212122112212211112111222211212111111111111111111111", "positions_angstrom": [[6.922, 7.548, 11.517], [4.267, 9.809, 8.944], [3.404, 0.53, 12.059], [1.026, 2.916, 14.387], [2.688, 1.362, 13.258], [1.011, 0.326, 6.896], [6.202, 9.382, 7.023], [8.184, 0.626, 12.278], [4.406, 6.244, 7.365], [1.91, 1.123, 5.795], [3.037, 5.492, 7.756], [6.726, 3.792, 5.335], [10.164, 8.204, 6.784], [0.867, 6.132, 10.277], [9.464, 0.337, 13.309], [0.769, 8.738, 12.478], [8.126, 2.16, 11.752], [7.624, 4.59, 7.754], [2.18, 8.656, 10.202], [4.791, 10.354, 14.764], [4.943, 0.94, 12.077], [2.705, 0.693, 10.585], [8.337, 10.475, 8.014], [10.288, 6.881, 9.325], [7.386, 8.302, 9.062], [1.658, 3.841, 9.425], [8.075, 9.927, 11.186], [5.408, 3.419, 7.617], [9.9, 5.67, 8.319], [2.213, 8.382, 11.811], [7.297, 7.269, 13.072], [10.489, 1.35, 7.602], [3.357, 1.663, 6.322], [0.74, 4.526, 10.57], [8.288, 2.269, 6.682], [9.633, 4.11, 10.649], [1.388, 4.108, 11.996], [1.891, 5.435, 14.269], [7.943, 8.363, 10.575], [9.252, 4.658, 5.832], [2.946, 2.609, 7.603], [0.332, 9.541, 6.17], [3.281, 9.438, 12.419], [2.288, 4.052, 7.931], [7.985, 3.82, 6.363], [8.599, 2.178, 9.318], [8.298, 3.199, 10.484], [4.647, 9.438, 7.402], [2.738, 10.004, 9.472], [0.233, 6.815, 6.149], [1.908, 10.267, 8.121], [6.268, 4.406, 8.607], [8.918, 1.454, 7.92], [4.84, 5.424, 5.999], [0.896, 4.289, 13.528], [10.433, 8.205, 8.398], [2.674, 6.894, 12.183], [6.862, 3.937, 10.078], [7.622, 9.087, 7.677], [9.292, 7.48, 10.476], [4.16, 0.255, 6.549], [5.475, 5.844, 8.574], [1.923, 1.577, 14.674], [4.175, 7.852, 7.155], [10.364, 5.351, 6.787], [8.543, 8.26, 6.624], [1.026, 4.237, 6.93], [3.225, 6.223, 13.557], [4.424, 5.232, 13.256], [4.233, 2.712, 5.405], [7.178, 0.67, 13.623], [5.255, 3.833, 6.021], [7.728, 1.516, 19.288], [6.438, 1.455, 23.503], [6.514, 3.238, 19.329], [6.441, 4.954, 23.513], [1.187, 1.453, 23.503], [-0.091, 1.256, 19.881], [2.482, 10.195, 23.134], [0.996, 10.752, 14.953], [3.98, 5.021, 17.719], [9.208, 3.202, 21.744], [7.965, 9.754, 18.219], [7.707, 6.967, 18.833], [8.62, 1.661, 16.273], [8.88, 8.454, 23.555], [6.486, 6.701, 21.551], [0.733, 6.283, 16.127], [2.308, 1.202, 19.116], [6.483, 10.204, 21.546], [9.637, 6.702, 19.335], [0.411, 10.115, 17.636], [-0.169, 8.476, 19.953], [4.833, 5.166, 16.018], [6.487, 3.211, 21.549], [8.394, 6.751, 15.586], [7.922, 8.118, 16.824], [1.235, 6.699, 21.551], [2.485, 3.198, 23.137], [6.439, 8.456, 23.504], [4.153, 8.595, 18.07], [2.66, 3.565, 18.434], [7.734, 10.201, 23.13], [3.955, 10.197, 21.744], [-0.179, 1.452, 22.03], [7.735, 3.2, 23.134], [2.76, 8.742, 19.422], [7.735, 6.701, 23.136], [2.484, 6.696, 23.139], [-0.18, 8.451, 22.03], [3.628, 8.448, 23.561], [9.27, 0.888, 18.103], [3.633, 4.947, 23.563], [5.556, 4.992, 19.909], [5.069, 8.449, 22.033], [5.595, 8.513, 19.851], [3.957, 6.699, 21.75], [6.422, 10.428, 19.434], [1.186, 8.448, 23.506], [-0.176, 4.952, 22.034], [2.274, 5.975, 17.207], [1.302, 9.97, 19.502], [8.879, 1.449, 23.554], [9.206, 10.203, 21.738], [7.694, 3.979, 15.358], [3.627, 1.443, 23.557], [1.237, 3.208, 21.55], [10.207, 2.748, 17.833], [-0.043, 4.896, 19.836], [4.927, 10.501, 18.025], [3.729, 1.719, 17.82], [5.074, 4.951, 22.037], [2.954, 9.112, 16.598], [0.962, 3.065, 19.324], [9.998, 4.757, 16.115], [3.96, 3.201, 21.75], [1.233, 10.2, 21.547], [8.883, 4.95, 23.557], [5.069, 1.449, 22.031], [5.888, 8.338, 16.612], [5.814, 4.454, 14.517], [1.19, 4.951, 23.512], [5.246, 1.553, 19.945], [9.207, 6.702, 21.747], [5.123, 3.16, 17.836], [8.479, 0.597, 14.9], [10.109, 7.221, 17.551], [2.823, 1.746, 16.035], [6.22, 8.092, 13.933], [3.55, 7.411, 14.598], [4.886, 8.623, 15.012], [7.858, 3.998, 18.173], [9.962, 4.973, 13.536], [1.323, 9.554, 16.186], [4.76, 6.707, 18.402], [8.689, 5.26, 14.689], [6.115, 6.728, 19.636], [5.321, 2.642, 14.398], [8.796, 7.948, 13.24], [8.817, 3.523, 16.752], [5.44, 1.096, 13.731], [10.123, 8.993, 13.83], [7.312, 5.694, 13.462], [0.634, 8.172, 15.232], [8.754, 9.505, 15.526]]}, "run_times": ["melt and quench of 2 cells with the learned potential PET-MAD, 64 runs (165 atoms): 2,324 to 6,083 s each on 4 vCPUs (AMD EPYC, Intel Xeon).", "r²SCAN relaxation, 128 runs (165 atoms): 109 to 715 s each on 16 vCPUs (AMD EPYC, Intel Xeon).", "HSE06 single point, 4 runs (165 atoms): 461 to 932 s each on 16 vCPUs (AMD EPYC, Intel Xeon)."]}